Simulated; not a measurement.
{"formula": "BaMg9Rh2", "space_group": "I4_1/amd", "property": "orbital make-up of the electronic states", "method": {"name": "r²SCAN, with Löwdin's projections of the states", "program": "our DFT code", "known_error": "In our tests on 61 crystals, our DFT code and VASP agreed within 0.05 eV on a centre and 1 point on a share nine times in ten, but another choice of orbitals often changes a share by 10 to 60% of itself, and typically moves a centre by 0.1 eV, or by 0.3 for an early metal's d and 0.7 for a metal's p."}, "notes": ["Our DFT code projects the states on free atoms' orbitals, made orthogonal by Löwdin's method, and our own script averages over energy, so counts and shares are approximate.", "A shell's centre is the mean energy of the middle 80% of its filled states, over all its element's atoms, and its marks are the means around their 10% and 90% points. Its count includes its share of the bonds, so a formally empty shell has one too.", "Energies are from the Fermi level, and states are counted down to −12 eV, or −17 for Ba 5p. A shell may have gaps between its marks, so its centre is a mean and needn't be a level. Weight in a distant band can pull a mark far out, and the centre too.", "Densities of states are of both spins, and are converged to about 5%, except beside narrow peaks and in dips. Those at the Fermi level are averaged over about 0.1 eV, so beside a steep edge they take in its tail.", "The empty d shell of Ba is projected on for the shares, and not for the counts.", "The d shell of Ba is wide enough to take in part of the neighbours' states, so its weight at the Fermi level can be too high.", "These states are calculated without spin–orbit coupling, which would split Ba 5p."], "caution": "Some of these results are doubtful; see the notes after them.", "structure": {"origin_choice": 2, "cell": {"a": 11.717, "c": 7.789}, "sites": [["Ba", "4a", 0, 0.75, 0.125], ["Mg", "4b", 0, 0.25, 0.375], ["Mg", "32i", 0.1237, 0.0519, 0.2032], ["Rh", "8d", 0, 0, 0.5]], "relaxed_in": "r²SCAN", "starting_structure": "a calculated one from the Alexandria database"}, "values": {"filled_shells": {"Ba 5p": {"electrons_per_atom": 6.0, "centre_eV": -13.87, "lower_mark_eV": -13.9, "upper_mark_eV": -13.8}, "Rh 4d": {"electrons_per_atom": 9.0, "centre_eV": -1.99, "lower_mark_eV": -3.0, "upper_mark_eV": -1.1}}, "states_at_the_fermi_level_per_eV_per_atom": 0.5, "mean_states_per_eV_per_atom_in_ranges_from_the_fermi_level": {"−1.5 to 0 eV": 0.51, "−0.3 to 0 eV": 0.46, "0 to 0.3 eV": 0.5, "0 to 1.5 eV": 0.43}, "shares_at_the_fermi_level_percent": {"Ba 5d": 21, "Rh 4d": 14, "the rest": 65}, "states_at_the_fermi_level_per_eV_per_atom_of_its_element": {"Ba 5d": 1.24, "Rh 4d": 0.43}}, "ground_state": {"method": "r²SCAN", "program": "our DFT code", "energy_above_hull_meV_per_atom": 14, "magnetic_order": "none"}, "notes_on_the_results": {"notes": ["Within 1.5 eV of the Fermi level the density of states, per eV and atom and averaged over about 0.1 eV, is highest (0.87) at the lower end of that range. Within 1.5 eV of the Fermi level it is lowest (0.30) at the upper end of that range.", "The rest of the states lies in shells that aren't named, such as most elements' outer s, or in no orbital, as between the atoms. At the Fermi level it is so large that the named shells are a poor description. Most metals' empty p shells aren't projected on, so their neighbours' counts and shares take in part of that weight."]}, "run_times": {"this_property": ["Our DFT code, r²SCAN single point with density of states, 2 runs (24 atoms, 6×6×6 k-mesh, 10×10×10 k-mesh for the density of states): 41 to 65 s each on 16 vCPUs (AMD EPYC).", "Of these, the runs added for the analysis of the shells (methods run: r²SCAN) used 11 vCPU-minutes.", "Of these, the runs added for the analysis of the Fermi level (methods run: r²SCAN) used 17 vCPU-minutes.", "A calculation may also rest on runs that weren't added for it."]}}